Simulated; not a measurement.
{"material": "amorphous Ti₀.₉Al₀.₁O₁.₁₉N₀.₅₁ on GaN", "family": "amorphous insulators on GaN and silicon carbide", "design": {"channel": "GaN", "host": "Ti", "guest": "Al", "share": 0.1, "nitrogen": 0.3}, "what": "one periodic stack of amorphous Ti₀.₉Al₀.₁O₁.₁₉N₀.₅₁ and GaN(0001), with two interfaces", "formula": "Al4Ga120Ti39H18N144O57", "method": "Quenched from the melt with the learned potential PET-MAD, and partly relaxed in r²SCAN with the channel's inner planes held. The barriers use this stack's line-up, HSE06 edges for the channel, and dielectric-dependent PBE0 edges for the vibrating glass. The channel is two mirrored halves, whose backs are capped with hydrogen and face each other across a gap.", "check_against_measurements": {"summary": "Barriers for holes were compared with 18 photoemission values from three groups, mostly of simple oxides on GaN. A change of insulator within one group's values was 0.63 eV off, against 1.03 eV for predicting no change, but among the metal oxides alone it was hardly better than predicting no change. Barriers for electrons failed the same check (1.6 eV off, no better than no change), and oxynitrides, the interface's own dipole and the other properties are unchecked.", "properties": {"barrier for holes": {"bar": "missed, with an error in a change of 0.63 eV, where 0.5 was allowed and predicting no change gives 1.03", "least_change_taken_as_resolved": "0.65 eV"}}, "failed": {"barrier for electrons": "an error in a change of 1.63 eV, against a bar of 0.50 and 1.60 for predicting no change"}}, "known_limit": "Against 12 measured cases on GaN and SiC, ten of this method's conduction edges were within about 0.8 eV, as often high as low. MgO's was about 3 eV too low, and that of an oxide of Al and Ti 1.5 eV too high. So a change in the barrier for electrons between insulators was no better than predicting none.", "caveats": ["By our own rule, a cell is partly crystallised if its cations' strongest Bragg peak is over half a perfect crystal's. Glassy ones have 0.15 to 0.4 of it, and some lie between.", "The hybrid's gaps of these glasses can miss those of real films by about 2 eV either way. Silica's is 9.9 eV against a measured 8.9 (Afanas'ev and Stesmans, 2000), and MgO's barriers on GaN are 2.3 eV for holes and 0.1 for electrons, against a measured 1.2 and 2.8 (Supardan and colleagues, 2019)."], "why_null": "On GaN, this method put the conduction edge about 3 eV too low for MgO, and 1.5 eV too high for an oxide of Al and Ti, so it gives no barrier for electrons for insulators like those.", "against_photoemission": "This very pair wasn't compared. In the check's TiO₂ on GaN, the insulator's conduction edge over the channel's valence edge is 0.53 eV above one group's measured value, and the barrier for holes is 0.34 eV above one group's measured value. Nitrogen moves the valence edge, and this design may miss by another amount.", "quench_ps": 13.8, "partly_crystallised": false, "strongest_bragg_peak_of_the_cations": 0.226, "barriers_ev": {"electrons": null, "holes": -0.258}, "r2scan_gap_at_one_k_point_ev": 1.807, "largest_force_left_ev_angstrom": 0.398, "structure_from_learned_potential": {"lattice_angstrom": [[9.567, 5.524, 0.0], [-9.567, 5.524, 0.0], [0.0, 0.0, 45.606]], "sites_fractional": [["Ga", 0.0025, 0.5062, 0.6157], ["Ga", 0.1666, 0.8353, 0.6156], ["Ga", 0.9989, 0.004, 0.6131], ["Ga", 0.1661, 0.339, 0.614], ["Ga", 0.3342, 0.6722, 0.6145], ["Ga", 0.3327, 0.1723, 0.614], ["Ga", 0.4986, 0.5066, 0.6144], ["Ga", 0.6644, 0.835, 0.6153], ["Ga", 0.5031, 0.0071, 0.6162], ["Ga", 0.6652, 0.3366, 0.6137], ["Ga", 0.8298, 0.6708, 0.6169], ["Ga", 0.8341, 0.1743, 0.6148], ["N", 0.1666, 0.6701, 0.6004], ["N", 0.3337, 0.0044, 0.6022], ["N", 0.1667, 0.172, 0.5999], ["N", 0.3319, 0.5042, 0.6004], ["N", 0.5004, 0.8393, 0.6007], ["N", 0.4994, 0.3386, 0.6004], ["N", 0.6662, 0.6708, 0.6004], ["N", 0.8305, 0.0042, 0.6017], ["N", 0.6673, 0.1718, 0.6003], ["N", 0.8343, 0.5053, 0.6025], ["N", 0.9988, 0.8351, 0.6019], ["N", 0.0008, 0.3395, 0.6004], ["Ga", 0.1667, 0.6668, 0.5582], ["Ga", 0.3337, 0.0002, 0.5588], ["Ga", 0.1671, 0.1677, 0.5577], ["Ga", 0.3332, 0.5006, 0.558], ["Ga", 0.5002, 0.8341, 0.5584], ["Ga", 0.4999, 0.3341, 0.5579], ["Ga", 0.6669, 0.6673, 0.5582], ["Ga", 0.8323, 0.0004, 0.5585], ["Ga", 0.6665, 0.1668, 0.558], ["Ga", 0.834, 0.5011, 0.5589], ["Ga", 0.9998, 0.8328, 0.5587], ["Ga", 0.0002, 0.3343, 0.5581], ["N", 0.0, 0.5, 0.5442], ["N", 0.1667, 0.8333, 0.5442], ["N", 0.0, 0.0, 0.5442], ["N", 0.1667, 0.3333, 0.5442], ["N", 0.3333, 0.6667, 0.5442], ["N", 0.3333, 0.1667, 0.5442], ["N", 0.5, 0.5, 0.5442], ["N", 0.6667, 0.8333, 0.5442], ["N", 0.5, 0.0, 0.5442], ["N", 0.6667, 0.3333, 0.5442], ["N", 0.8333, 0.6667, 0.5442], ["N", 0.8333, 0.1667, 0.5442], ["Ga", 0.0, 0.5, 0.5013], ["Ga", 0.1667, 0.8333, 0.5013], ["Ga", 0.0, 0.0, 0.5013], ["Ga", 0.1667, 0.3333, 0.5013], ["Ga", 0.3333, 0.6667, 0.5013], ["Ga", 0.3333, 0.1667, 0.5013], ["Ga", 0.5, 0.5, 0.5013], ["Ga", 0.6667, 0.8333, 0.5013], ["Ga", 0.5, 0.0, 0.5013], ["Ga", 0.6667, 0.3333, 0.5013], ["Ga", 0.8333, 0.6667, 0.5013], ["Ga", 0.8333, 0.1667, 0.5013], ["N", 0.1667, 0.6667, 0.4873], ["N", 0.3333, 1.0, 0.4873], ["N", 0.1667, 0.1667, 0.4873], ["N", 0.3333, 0.5, 0.4873], ["N", 0.5, 0.8333, 0.4873], ["N", 0.5, 0.3333, 0.4873], ["N", 0.6667, 0.6667, 0.4873], ["N", 0.8333, 1.0, 0.4873], ["N", 0.6667, 0.1667, 0.4873], ["N", 0.8333, 0.5, 0.4873], ["N", 0.0, 0.8333, 0.4873], ["N", 1.0, 0.3333, 0.4873], ["Ga", 0.1667, 0.6667, 0.4444], ["Ga", 0.3333, 1.0, 0.4444], ["Ga", 0.1667, 0.1667, 0.4444], ["Ga", 0.3333, 0.5, 0.4444], ["Ga", 0.5, 0.8333, 0.4444], ["Ga", 0.5, 0.3333, 0.4444], ["Ga", 0.6667, 0.6667, 0.4444], ["Ga", 0.8333, 1.0, 0.4444], ["Ga", 0.6667, 0.1667, 0.4444], ["Ga", 0.8333, 0.5, 0.4444], ["Ga", 0.0, 0.8333, 0.4444], ["Ga", 1.0, 0.3333, 0.4444], ["N", 0.0, 0.5, 0.4303], ["N", 0.1667, 0.8333, 0.4303], ["N", 0.0, 0.0, 0.4303], ["N", 0.1667, 0.3333, 0.4303], ["N", 0.3333, 0.6667, 0.4303], ["N", 0.3333, 0.1667, 0.4303], ["N", 0.5, 0.5, 0.4303], ["N", 0.6667, 0.8333, 0.4303], ["N", 0.5, 0.0, 0.4303], ["N", 0.6667, 0.3333, 0.4303], ["N", 0.8333, 0.6667, 0.4303], ["N", 0.8333, 0.1667, 0.4303], ["Ga", 0.0, 0.5, 0.3874], ["Ga", 0.1667, 0.8333, 0.3874], ["Ga", 0.0, 0.0, 0.3874], ["Ga", 0.1667, 0.3333, 0.3874], ["Ga", 0.3333, 0.6667, 0.3874], ["Ga", 0.3333, 0.1667, 0.3874], ["Ga", 0.5, 0.5, 0.3874], ["Ga", 0.6667, 0.8333, 0.3874], ["Ga", 0.5, 0.0, 0.3874], ["Ga", 0.6667, 0.3333, 0.3874], ["Ga", 0.8333, 0.6667, 0.3874], ["Ga", 0.8333, 0.1667, 0.3874], ["N", 0.1667, 0.6667, 0.3734], ["N", 0.3333, 1.0, 0.3734], ["N", 0.1667, 0.1667, 0.3734], ["N", 0.3333, 0.5, 0.3734], ["N", 0.5, 0.8333, 0.3734], ["N", 0.5, 0.3333, 0.3734], ["N", 0.6667, 0.6667, 0.3734], ["N", 0.8333, 1.0, 0.3734], ["N", 0.6667, 0.1667, 0.3734], ["N", 0.8333, 0.5, 0.3734], ["N", 0.0, 0.8333, 0.3734], ["N", 1.0, 0.3333, 0.3734], ["H", 0.3333, 1.0, 0.351], ["H", 0.1667, 0.1667, 0.351], ["H", 0.3333, 0.5, 0.351], ["H", 0.5, 0.8333, 0.351], ["H", 0.6667, 0.6667, 0.351], ["H", 0.6667, 0.1667, 0.351], ["H", 0.8333, 0.5, 0.351], ["H", 0.0, 0.8333, 0.351], ["H", 1.0, 0.3333, 0.351], ["Ga", 0.9998, 0.5009, 0.008], ["Ga", 0.1684, 0.8341, 0.0026], ["Ga", 0.9997, 0.9996, 0.0013], ["Ga", 0.1709, 0.3312, 0.0008], ["Ga", 0.334, 0.6651, 0.002], ["Ga", 0.3331, 0.1655, 0.9982], ["Ga", 0.5023, 0.5057, 0.0003], ["Ga", 0.6685, 0.8373, 0.0004], ["Ga", 0.4951, 0.9965, 0.9961], ["Ga", 0.669, 0.3342, 0.9973], ["Ga", 0.8299, 0.6643, 0.0006], ["Ga", 0.8316, 0.1665, 0.9984], ["N", 0.1667, 0.6665, 0.0157], ["N", 0.3352, 0.0006, 0.0138], ["N", 0.1674, 0.1634, 0.0149], ["N", 0.3342, 0.5009, 0.0152], ["N", 0.499, 0.8357, 0.0137], ["N", 0.5045, 0.3367, 0.0128], ["N", 0.6682, 0.67, 0.0145], ["N", 0.8348, 0.0055, 0.0148], ["N", 0.6628, 0.1637, 0.0114], ["N", 0.8316, 0.4986, 0.0148], ["N", 0.999, 0.8298, 0.0147], ["N", 0.0004, 0.3325, 0.013], ["Ga", 0.1682, 0.6682, 0.0586], ["Ga", 0.335, 0.0015, 0.0566], ["Ga", 0.1674, 0.1656, 0.0571], ["Ga", 0.334, 0.5001, 0.0575], ["Ga", 0.5006, 0.8351, 0.0566], ["Ga", 0.5006, 0.3336, 0.056], ["Ga", 0.6665, 0.6671, 0.0571], ["Ga", 0.8336, 0.0007, 0.0571], ["Ga", 0.6655, 0.1658, 0.0556], ["Ga", 0.8308, 0.4995, 0.0579], ["Ga", 0.9996, 0.833, 0.0573], ["Ga", 0.9999, 0.3307, 0.0574], ["N", 0.0, 0.5, 0.071], ["N", 0.1667, 0.8333, 0.071], ["N", 0.0, 0.0, 0.071], ["N", 0.1667, 0.3333, 0.071], ["N", 0.3333, 0.6667, 0.071], ["N", 0.3333, 0.1667, 0.071], ["N", 0.5, 0.5, 0.071], ["N", 0.6667, 0.8333, 0.071], ["N", 0.5, 0.0, 0.071], ["N", 0.6667, 0.3333, 0.071], ["N", 0.8333, 0.6667, 0.071], ["N", 0.8333, 0.1667, 0.071], ["Ga", 0.0, 0.5, 0.1139], ["Ga", 0.1667, 0.8333, 0.1139], ["Ga", 0.0, 0.0, 0.1139], ["Ga", 0.1667, 0.3333, 0.1139], ["Ga", 0.3333, 0.6667, 0.1139], ["Ga", 0.3333, 0.1667, 0.1139], ["Ga", 0.5, 0.5, 0.1139], ["Ga", 0.6667, 0.8333, 0.1139], ["Ga", 0.5, 0.0, 0.1139], ["Ga", 0.6667, 0.3333, 0.1139], ["Ga", 0.8333, 0.6667, 0.1139], ["Ga", 0.8333, 0.1667, 0.1139], ["N", 0.1667, 0.6667, 0.1279], ["N", 0.3333, 1.0, 0.1279], ["N", 0.1667, 0.1667, 0.1279], ["N", 0.3333, 0.5, 0.1279], ["N", 0.5, 0.8333, 0.1279], ["N", 0.5, 0.3333, 0.1279], ["N", 0.6667, 0.6667, 0.1279], ["N", 0.8333, 1.0, 0.1279], ["N", 0.6667, 0.1667, 0.1279], ["N", 0.8333, 0.5, 0.1279], ["N", 0.0, 0.8333, 0.1279], ["N", 1.0, 0.3333, 0.1279], ["Ga", 0.1667, 0.6667, 0.1708], ["Ga", 0.3333, 1.0, 0.1708], ["Ga", 0.1667, 0.1667, 0.1708], ["Ga", 0.3333, 0.5, 0.1708], ["Ga", 0.5, 0.8333, 0.1708], ["Ga", 0.5, 0.3333, 0.1708], ["Ga", 0.6667, 0.6667, 0.1708], ["Ga", 0.8333, 1.0, 0.1708], ["Ga", 0.6667, 0.1667, 0.1708], ["Ga", 0.8333, 0.5, 0.1708], ["Ga", 0.0, 0.8333, 0.1708], ["Ga", 1.0, 0.3333, 0.1708], ["N", 0.0, 0.5, 0.1849], ["N", 0.1667, 0.8333, 0.1849], ["N", 0.0, 0.0, 0.1849], ["N", 0.1667, 0.3333, 0.1849], ["N", 0.3333, 0.6667, 0.1849], ["N", 0.3333, 0.1667, 0.1849], ["N", 0.5, 0.5, 0.1849], ["N", 0.6667, 0.8333, 0.1849], ["N", 0.5, 0.0, 0.1849], ["N", 0.6667, 0.3333, 0.1849], ["N", 0.8333, 0.6667, 0.1849], ["N", 0.8333, 0.1667, 0.1849], ["Ga", 0.0, 0.5, 0.2278], ["Ga", 0.1667, 0.8333, 0.2278], ["Ga", 0.0, 0.0, 0.2278], ["Ga", 0.1667, 0.3333, 0.2278], ["Ga", 0.3333, 0.6667, 0.2278], ["Ga", 0.3333, 0.1667, 0.2278], ["Ga", 0.5, 0.5, 0.2278], ["Ga", 0.6667, 0.8333, 0.2278], ["Ga", 0.5, 0.0, 0.2278], ["Ga", 0.6667, 0.3333, 0.2278], ["Ga", 0.8333, 0.6667, 0.2278], ["Ga", 0.8333, 0.1667, 0.2278], ["N", 0.1667, 0.6667, 0.2418], ["N", 0.3333, 1.0, 0.2418], ["N", 0.1667, 0.1667, 0.2418], ["N", 0.3333, 0.5, 0.2418], ["N", 0.5, 0.8333, 0.2418], ["N", 0.5, 0.3333, 0.2418], ["N", 0.6667, 0.6667, 0.2418], ["N", 0.8333, 1.0, 0.2418], ["N", 0.6667, 0.1667, 0.2418], ["N", 0.8333, 0.5, 0.2418], ["N", 0.0, 0.8333, 0.2418], ["N", 1.0, 0.3333, 0.2418], ["H", 0.3333, 1.0, 0.2642], ["H", 0.1667, 0.1667, 0.2642], ["H", 0.3333, 0.5, 0.2642], ["H", 0.5, 0.8333, 0.2642], ["H", 0.6667, 0.6667, 0.2642], ["H", 0.6667, 0.1667, 0.2642], ["H", 0.8333, 0.5, 0.2642], ["H", 0.0, 0.8333, 0.2642], ["H", 1.0, 0.3333, 0.2642], ["O", 0.2767, 0.2416, 0.8574], ["O", 0.3309, 0.3502, 0.7018], ["O", 0.496, 0.6767, 0.7018], ["Ti", 0.6095, 0.7283, 0.9295], ["O", 0.5214, 0.1975, 0.8517], ["Ti", 0.4889, 0.3473, 0.7358], ["O", 0.2075, 0.3281, 0.9625], ["O", 0.0278, 0.5172, 0.6569], ["O", 0.1553, 0.3366, 0.6556], ["N", 0.7432, 0.532, 0.8213], ["Ti", 0.6713, 0.6708, 0.6812], ["N", 0.0279, 0.6619, 0.861], ["N", 0.9693, 0.9613, 0.9609], ["O", 0.7019, 0.4611, 0.8801], ["O", 0.1328, 0.7692, 0.7218], ["Ti", 0.6395, 0.8384, 0.7313], ["O", 0.1775, 0.6507, 0.7646], ["O", 0.0204, 0.037, 0.6527], ["O", 0.8413, 0.1718, 0.9566], ["N", 0.3564, 0.1792, 0.9574], ["O", 0.169, 0.8064, 0.6552], ["O", 0.0166, 0.9968, 0.8062], ["N", 0.5605, 0.2472, 0.7095], ["Ti", 0.837, 0.1376, 0.7267], ["O", 0.4538, 0.9796, 0.9541], ["O", 0.7908, 0.7713, 0.86], ["O", 0.8498, 0.2275, 0.6539], ["Ti", 0.7048, 0.4763, 0.9237], ["Ti", 0.3484, 0.5369, 0.682], ["Ti", 0.0927, 0.2714, 0.8954], ["Ti", 0.7034, 0.0786, 0.7846], ["Ti", 0.1947, 0.6887, 0.6775], ["N", 0.5392, 0.0233, 0.6571], ["Ti", 0.183, 0.2639, 0.7334], ["O", 0.45, 0.6942, 0.9108], ["Al", 0.8255, 0.3016, 0.9323], ["O", 0.5186, 0.3398, 0.9202], ["O", 0.5017, 0.5229, 0.9596], ["Ti", 0.745, 0.3444, 0.74], ["Ti", 0.845, 0.0045, 0.9418], ["O", 0.4708, 0.7839, 0.7539], ["O", 0.0724, 0.9543, 0.8584], ["O", 0.0177, 0.462, 0.8068], ["O", 0.6324, 0.3211, 0.6543], ["Ti", 0.3256, 0.7972, 0.7421], ["Ti", 0.3615, 0.3499, 0.9437], ["Ti", 0.4605, 0.1424, 0.9288], ["Ti", 0.0245, 0.6952, 0.76], ["Ti", 0.922, 0.9095, 0.8847], ["O", 0.3269, 0.5584, 0.806], ["Ti", 0.9927, 0.3537, 0.6787], ["N", 0.4787, 0.5364, 0.8579], ["O", 0.7984, 0.6737, 0.6564], ["O", 0.1475, 0.0675, 0.705], ["Al", 0.3662, 0.5451, 0.8883], ["O", 0.0422, 0.1291, 0.7596], ["N", 0.6675, 0.9939, 0.7071], ["Al", 0.1693, 0.5062, 0.7858], ["N", 0.3098, 0.2008, 0.7525], ["N", 0.5869, 0.3168, 0.7666], ["O", 0.3252, 0.201, 0.6548], ["Al", 0.3868, 0.4844, 0.7793], ["O", 0.2698, 0.0746, 0.8056], ["O", 0.5311, 0.0605, 0.7909], ["Ti", 0.3399, 0.1118, 0.862], ["N", 0.2208, 0.4088, 0.7577], ["O", 0.5377, 0.5222, 0.7599], ["N", 0.8312, 0.2992, 0.7056], ["Ti", 0.9281, 0.5451, 0.83], ["Ti", 0.9033, 0.9185, 0.7732], ["Ti", 0.1542, 0.17, 0.6725], ["O", 0.6463, 0.8166, 0.656], ["O", 0.7244, 0.3554, 0.9582], ["Ti", 0.3019, 0.796, 0.9399], ["O", 0.9888, 0.1985, 0.862], ["Ti", 0.4992, 0.3602, 0.6742], ["O", 0.9965, 0.3459, 0.9125], ["O", 0.3048, 0.6714, 0.9625], ["N", 0.8476, 0.5385, 0.7556], ["Ti", 0.9936, 0.815, 0.9473], ["O", 0.2648, 0.9192, 0.8462], ["N", 0.8853, 0.3853, 0.856], ["O", 0.8915, 0.4915, 0.917], ["O", 0.0217, 0.2187, 0.705], ["O", 0.7602, 0.8869, 0.9086], ["N", 0.032, 0.8755, 0.7547], ["Ti", 0.1787, 0.9601, 0.7303], ["O", 0.7561, 0.7864, 0.7133], ["Ti", 0.1539, 0.8335, 0.8842], ["N", 0.6746, 0.8586, 0.9598], ["Ti", 0.314, 0.4067, 0.8383], ["O", 0.7749, 0.7391, 0.781], ["Ti", 0.1176, 0.9037, 0.8228], ["O", 0.0047, 0.0914, 0.9091], ["N", 0.7655, 0.9746, 0.7592], ["Ti", 0.0324, 0.5325, 0.8892], ["O", 0.3653, 0.3456, 0.8034], ["O", 0.3382, 0.9697, 0.752], ["N", 0.9955, 0.8217, 0.9071], ["O", 0.1174, 0.2915, 0.8125], ["O", 0.7996, 0.1354, 0.8183], ["Ti", 0.6707, 0.585, 0.8569], ["Ti", 0.9561, 0.2846, 0.8326], ["O", 0.2916, 0.3824, 0.9086], ["Ti", 0.5243, 0.8693, 0.6758], ["N", 0.3413, 0.6799, 0.6562], ["Ti", 0.7071, 0.5435, 0.781], ["N", 0.3246, 0.0341, 0.8995], ["O", 0.1783, 0.5138, 0.698], ["O", 0.8383, 0.6521, 0.9598], ["O", 0.0386, 0.7334, 0.8026], ["N", 0.6675, 0.2136, 0.9078], ["O", 0.6081, 0.4945, 0.7033], ["N", 0.7957, 0.2271, 0.7594], ["N", 0.1911, 0.7082, 0.906], ["O", 0.6746, 0.6184, 0.9131], ["Ti", 0.1725, 0.1833, 0.7916], ["O", 0.201, 0.4668, 0.8681], ["Ti", 0.6538, 0.1942, 0.6815], ["Ti", 0.6899, 0.2894, 0.8719], ["Ti", 0.4233, 0.1322, 0.7786], ["O", 0.1596, 0.8174, 0.9611], ["O", 0.3605, 0.8197, 0.7023], ["N", 0.491, 0.5086, 0.656]]}, "structure_after_r2scan": {"lattice_angstrom": [[9.567, 5.524, 0.0], [-9.567, 5.524, 0.0], [0.0, 0.0, 45.606]], "sites_fractional": [["Ga", 0.0032, 0.502, 0.6158], ["Ga", 0.1672, 0.8312, 0.6162], ["Ga", 0.9998, 0.0004, 0.6129], ["Ga", 0.167, 0.3347, 0.6138], ["Ga", 0.3351, 0.6679, 0.6147], ["Ga", 0.3337, 0.1686, 0.6136], ["Ga", 0.5001, 0.5023, 0.6145], ["Ga", 0.6662, 0.8312, 0.6155], ["Ga", 0.5047, 0.0033, 0.6165], ["Ga", 0.6663, 0.333, 0.6138], ["Ga", 0.831, 0.6673, 0.6171], ["Ga", 0.835, 0.1713, 0.6145], ["N", 0.1675, 0.6668, 0.6007], ["N", 0.3344, 0.0001, 0.6024], ["N", 0.1676, 0.1684, 0.5997], ["N", 0.3333, 0.5004, 0.6004], ["N", 0.5019, 0.8357, 0.601], ["N", 0.5008, 0.3349, 0.6003], ["N", 0.6678, 0.6675, 0.6005], ["N", 0.8316, 0.0012, 0.6017], ["N", 0.668, 0.1686, 0.6003], ["N", 0.8354, 0.502, 0.6026], ["N", 0.0001, 0.8315, 0.602], ["N", 0.002, 0.3366, 0.6004], ["Ga", 0.1668, 0.6665, 0.5584], ["Ga", 0.3337, 0.9995, 0.5589], ["Ga", 0.1671, 0.1675, 0.5576], ["Ga", 0.3334, 0.5003, 0.5581], ["Ga", 0.5004, 0.8339, 0.5586], ["Ga", 0.5001, 0.3339, 0.5579], ["Ga", 0.667, 0.667, 0.5583], ["Ga", 0.8322, 1.0, 0.5585], ["Ga", 0.6664, 0.1664, 0.5581], ["Ga", 0.8341, 0.5008, 0.559], ["Ga", 0.9999, 0.8322, 0.5588], ["Ga", 0.0004, 0.3342, 0.5581], ["N", 0.0, 0.5, 0.5442], ["N", 0.1667, 0.8333, 0.5442], ["N", 0.0, 0.0, 0.5442], ["N", 0.1667, 0.3333, 0.5442], ["N", 0.3333, 0.6667, 0.5442], ["N", 0.3333, 0.1667, 0.5442], ["N", 0.5, 0.5, 0.5442], ["N", 0.6667, 0.8333, 0.5442], ["N", 0.5, 0.0, 0.5442], ["N", 0.6667, 0.3333, 0.5442], ["N", 0.8333, 0.6667, 0.5442], ["N", 0.8333, 0.1667, 0.5442], ["Ga", 0.0, 0.5, 0.5013], ["Ga", 0.1667, 0.8333, 0.5013], ["Ga", 0.0, 0.0, 0.5013], ["Ga", 0.1667, 0.3333, 0.5013], ["Ga", 0.3333, 0.6667, 0.5013], ["Ga", 0.3333, 0.1667, 0.5013], ["Ga", 0.5, 0.5, 0.5013], ["Ga", 0.6667, 0.8333, 0.5013], ["Ga", 0.5, 0.0, 0.5013], ["Ga", 0.6667, 0.3333, 0.5013], ["Ga", 0.8333, 0.6667, 0.5013], ["Ga", 0.8333, 0.1667, 0.5013], ["N", 0.1667, 0.6667, 0.4873], ["N", 0.3333, 1.0, 0.4873], ["N", 0.1667, 0.1667, 0.4873], ["N", 0.3333, 0.5, 0.4873], ["N", 0.5, 0.8333, 0.4873], ["N", 0.5, 0.3333, 0.4873], ["N", 0.6667, 0.6667, 0.4873], ["N", 0.8333, 1.0, 0.4873], ["N", 0.6667, 0.1667, 0.4873], ["N", 0.8333, 0.5, 0.4873], ["N", 0.0, 0.8333, 0.4873], ["N", 1.0, 0.3333, 0.4873], ["Ga", 0.1667, 0.6667, 0.4444], ["Ga", 0.3333, 1.0, 0.4444], ["Ga", 0.1667, 0.1667, 0.4444], ["Ga", 0.3333, 0.5, 0.4444], ["Ga", 0.5, 0.8333, 0.4444], ["Ga", 0.5, 0.3333, 0.4444], ["Ga", 0.6667, 0.6667, 0.4444], ["Ga", 0.8333, 1.0, 0.4444], ["Ga", 0.6667, 0.1667, 0.4444], ["Ga", 0.8333, 0.5, 0.4444], ["Ga", 0.0, 0.8333, 0.4444], ["Ga", 1.0, 0.3333, 0.4444], ["N", 0.0, 0.5, 0.4303], ["N", 0.1667, 0.8333, 0.4303], ["N", 0.0, 0.0, 0.4303], ["N", 0.1667, 0.3333, 0.4303], ["N", 0.3333, 0.6667, 0.4303], ["N", 0.3333, 0.1667, 0.4303], ["N", 0.5, 0.5, 0.4303], ["N", 0.6667, 0.8333, 0.4303], ["N", 0.5, 0.0, 0.4303], ["N", 0.6667, 0.3333, 0.4303], ["N", 0.8333, 0.6667, 0.4303], ["N", 0.8333, 0.1667, 0.4303], ["Ga", 0.0, 0.5, 0.3874], ["Ga", 0.1667, 0.8333, 0.3874], ["Ga", 0.0, 0.0, 0.3874], ["Ga", 0.1667, 0.3333, 0.3874], ["Ga", 0.3333, 0.6667, 0.3874], ["Ga", 0.3333, 0.1667, 0.3874], ["Ga", 0.5, 0.5, 0.3874], ["Ga", 0.6667, 0.8333, 0.3874], ["Ga", 0.5, 0.0, 0.3874], ["Ga", 0.6667, 0.3333, 0.3874], ["Ga", 0.8333, 0.6667, 0.3874], ["Ga", 0.8333, 0.1667, 0.3874], ["N", 0.1667, 0.6667, 0.3734], ["N", 0.3333, 1.0, 0.3734], ["N", 0.1667, 0.1667, 0.3734], ["N", 0.3333, 0.5, 0.3734], ["N", 0.5, 0.8333, 0.3734], ["N", 0.5, 0.3333, 0.3734], ["N", 0.6667, 0.6667, 0.3734], ["N", 0.8333, 1.0, 0.3734], ["N", 0.6667, 0.1667, 0.3734], ["N", 0.8333, 0.5, 0.3734], ["N", 0.0, 0.8333, 0.3734], ["N", 1.0, 0.3333, 0.3734], ["H", 0.3333, 1.0, 0.351], ["H", 0.1667, 0.1667, 0.351], ["H", 0.3333, 0.5, 0.351], ["H", 0.5, 0.8333, 0.351], ["H", 0.6667, 0.6667, 0.351], ["H", 0.6667, 0.1667, 0.351], ["H", 0.8333, 0.5, 0.351], ["H", 0.0, 0.8333, 0.351], ["H", 1.0, 0.3333, 0.351], ["Ga", 0.9993, 0.4996, 0.0072], ["Ga", 0.1665, 0.8342, 0.0033], ["Ga", 0.9975, 0.9986, 1.0], ["Ga", 0.1716, 0.3307, 0.9994], ["Ga", 0.3337, 0.6673, 0.0001], ["Ga", 0.3317, 0.1626, 0.999], ["Ga", 0.5023, 0.5024, 0.9998], ["Ga", 0.6655, 0.833, 0.0003], ["Ga", 0.4951, 0.996, 0.9977], ["Ga", 0.6656, 0.3306, 0.9977], ["Ga", 0.8297, 0.6646, 0.0007], ["Ga", 0.8287, 0.1618, 0.9987], ["N", 0.1659, 0.6656, 0.0153], ["N", 0.3341, 0.9989, 0.0148], ["N", 0.1653, 0.1627, 0.0145], ["N", 0.3345, 0.5019, 0.0139], ["N", 0.4985, 0.8341, 0.014], ["N", 0.5024, 0.3345, 0.0134], ["N", 0.6663, 0.6665, 0.0147], ["N", 0.8326, 0.0014, 0.0147], ["N", 0.6632, 0.1632, 0.0126], ["N", 0.8308, 0.4973, 0.0143], ["N", 0.9975, 0.8308, 0.0149], ["N", 0.0001, 0.3307, 0.0124], ["Ga", 0.1683, 0.668, 0.0582], ["Ga", 0.3348, 0.0012, 0.057], ["Ga", 0.1668, 0.1655, 0.0567], ["Ga", 0.334, 0.5005, 0.0566], ["Ga", 0.5003, 0.8345, 0.0565], ["Ga", 0.5004, 0.3335, 0.0561], ["Ga", 0.6661, 0.6666, 0.057], ["Ga", 0.8333, 0.0, 0.0568], ["Ga", 0.6655, 0.1657, 0.0559], ["Ga", 0.8307, 0.4994, 0.0575], ["Ga", 0.9993, 0.8335, 0.0573], ["Ga", 0.0001, 0.3305, 0.057], ["N", 0.0, 0.5, 0.071], ["N", 0.1667, 0.8333, 0.071], ["N", 0.0, 0.0, 0.071], ["N", 0.1667, 0.3333, 0.071], ["N", 0.3333, 0.6667, 0.071], ["N", 0.3333, 0.1667, 0.071], ["N", 0.5, 0.5, 0.071], ["N", 0.6667, 0.8333, 0.071], ["N", 0.5, 0.0, 0.071], ["N", 0.6667, 0.3333, 0.071], ["N", 0.8333, 0.6667, 0.071], ["N", 0.8333, 0.1667, 0.071], ["Ga", 0.0, 0.5, 0.1139], ["Ga", 0.1667, 0.8333, 0.1139], ["Ga", 0.0, 0.0, 0.1139], ["Ga", 0.1667, 0.3333, 0.1139], ["Ga", 0.3333, 0.6667, 0.1139], ["Ga", 0.3333, 0.1667, 0.1139], ["Ga", 0.5, 0.5, 0.1139], ["Ga", 0.6667, 0.8333, 0.1139], ["Ga", 0.5, 0.0, 0.1139], ["Ga", 0.6667, 0.3333, 0.1139], ["Ga", 0.8333, 0.6667, 0.1139], ["Ga", 0.8333, 0.1667, 0.1139], ["N", 0.1667, 0.6667, 0.1279], ["N", 0.3333, 1.0, 0.1279], ["N", 0.1667, 0.1667, 0.1279], ["N", 0.3333, 0.5, 0.1279], ["N", 0.5, 0.8333, 0.1279], ["N", 0.5, 0.3333, 0.1279], ["N", 0.6667, 0.6667, 0.1279], ["N", 0.8333, 1.0, 0.1279], ["N", 0.6667, 0.1667, 0.1279], ["N", 0.8333, 0.5, 0.1279], ["N", 0.0, 0.8333, 0.1279], ["N", 1.0, 0.3333, 0.1279], ["Ga", 0.1667, 0.6667, 0.1708], ["Ga", 0.3333, 1.0, 0.1708], ["Ga", 0.1667, 0.1667, 0.1708], ["Ga", 0.3333, 0.5, 0.1708], ["Ga", 0.5, 0.8333, 0.1708], ["Ga", 0.5, 0.3333, 0.1708], ["Ga", 0.6667, 0.6667, 0.1708], ["Ga", 0.8333, 1.0, 0.1708], ["Ga", 0.6667, 0.1667, 0.1708], ["Ga", 0.8333, 0.5, 0.1708], ["Ga", 0.0, 0.8333, 0.1708], ["Ga", 1.0, 0.3333, 0.1708], ["N", 0.0, 0.5, 0.1849], ["N", 0.1667, 0.8333, 0.1849], ["N", 0.0, 0.0, 0.1849], ["N", 0.1667, 0.3333, 0.1849], ["N", 0.3333, 0.6667, 0.1849], ["N", 0.3333, 0.1667, 0.1849], ["N", 0.5, 0.5, 0.1849], ["N", 0.6667, 0.8333, 0.1849], ["N", 0.5, 0.0, 0.1849], ["N", 0.6667, 0.3333, 0.1849], ["N", 0.8333, 0.6667, 0.1849], ["N", 0.8333, 0.1667, 0.1849], ["Ga", 0.0, 0.5, 0.2278], ["Ga", 0.1667, 0.8333, 0.2278], ["Ga", 0.0, 0.0, 0.2278], ["Ga", 0.1667, 0.3333, 0.2278], ["Ga", 0.3333, 0.6667, 0.2278], ["Ga", 0.3333, 0.1667, 0.2278], ["Ga", 0.5, 0.5, 0.2278], ["Ga", 0.6667, 0.8333, 0.2278], ["Ga", 0.5, 0.0, 0.2278], ["Ga", 0.6667, 0.3333, 0.2278], ["Ga", 0.8333, 0.6667, 0.2278], ["Ga", 0.8333, 0.1667, 0.2278], ["N", 0.1667, 0.6667, 0.2418], ["N", 0.3333, 1.0, 0.2418], ["N", 0.1667, 0.1667, 0.2418], ["N", 0.3333, 0.5, 0.2418], ["N", 0.5, 0.8333, 0.2418], ["N", 0.5, 0.3333, 0.2418], ["N", 0.6667, 0.6667, 0.2418], ["N", 0.8333, 1.0, 0.2418], ["N", 0.6667, 0.1667, 0.2418], ["N", 0.8333, 0.5, 0.2418], ["N", 0.0, 0.8333, 0.2418], ["N", 1.0, 0.3333, 0.2418], ["H", 0.3333, 1.0, 0.2642], ["H", 0.1667, 0.1667, 0.2642], ["H", 0.3333, 0.5, 0.2642], ["H", 0.5, 0.8333, 0.2642], ["H", 0.6667, 0.6667, 0.2642], ["H", 0.6667, 0.1667, 0.2642], ["H", 0.8333, 0.5, 0.2642], ["H", 0.0, 0.8333, 0.2642], ["H", 1.0, 0.3333, 0.2642], ["O", 0.3001, 0.1836, 0.8567], ["O", 0.3333, 0.3355, 0.7012], ["O", 0.4978, 0.6642, 0.7016], ["Ti", 0.6069, 0.6903, 0.931], ["O", 0.5426, 0.1392, 0.8498], ["Ti", 0.4944, 0.3355, 0.7357], ["O", 0.2102, 0.3279, 0.9611], ["O", 0.0287, 0.507, 0.6569], ["O", 0.1596, 0.3292, 0.6551], ["N", 0.7416, 0.5085, 0.8221], ["Ti", 0.673, 0.6582, 0.6813], ["N", 0.0171, 0.6341, 0.8618], ["N", 0.9694, 0.9658, 0.9592], ["O", 0.6866, 0.4161, 0.8765], ["O", 0.1214, 0.7199, 0.7176], ["Ti", 0.6365, 0.8206, 0.7306], ["O", 0.1776, 0.6324, 0.7642], ["O", 0.0219, 0.0263, 0.6524], ["O", 0.8262, 0.1523, 0.9574], ["N", 0.3538, 0.1724, 0.9586], ["O", 0.1695, 0.7972, 0.6559], ["O", 0.0125, 0.9642, 0.801], ["N", 0.5658, 0.2347, 0.7089], ["Ti", 0.8426, 0.1181, 0.7266], ["O", 0.4594, 0.9863, 0.9571], ["O", 0.7571, 0.7406, 0.859], ["O", 0.8511, 0.2206, 0.6537], ["Ti", 0.6902, 0.4376, 0.9188], ["Ti", 0.3504, 0.5279, 0.6805], ["Ti", 0.0857, 0.2618, 0.8988], ["Ti", 0.7072, 0.0549, 0.7851], ["Ti", 0.1876, 0.6732, 0.6779], ["N", 0.5422, 0.0139, 0.6574], ["Ti", 0.1886, 0.2546, 0.7318], ["O", 0.4552, 0.659, 0.9118], ["Al", 0.8143, 0.2841, 0.9341], ["O", 0.498, 0.3084, 0.9173], ["O", 0.5092, 0.5079, 0.9587], ["Ti", 0.7467, 0.3195, 0.7406], ["Ti", 0.8255, 0.9823, 0.9408], ["O", 0.4702, 0.7651, 0.7537], ["O", 0.0365, 0.9078, 0.8542], ["O", 0.0206, 0.4347, 0.8064], ["O", 0.6342, 0.3125, 0.6544], ["Ti", 0.3267, 0.7747, 0.7407], ["Ti", 0.3606, 0.3317, 0.9428], ["Ti", 0.4638, 0.1262, 0.9305], ["Ti", 0.0216, 0.667, 0.7594], ["Ti", 0.8979, 0.8849, 0.8819], ["O", 0.3212, 0.5324, 0.8069], ["Ti", 0.9963, 0.3417, 0.6787], ["N", 0.4523, 0.4877, 0.8579], ["O", 0.8018, 0.6646, 0.6568], ["O", 0.1557, 0.0486, 0.7029], ["Al", 0.3572, 0.5206, 0.8883], ["O", 0.0395, 0.1019, 0.7546], ["N", 0.6737, 0.9798, 0.7069], ["Al", 0.1758, 0.4935, 0.7851], ["N", 0.3163, 0.1942, 0.7518], ["N", 0.5873, 0.2931, 0.7659], ["O", 0.3273, 0.1926, 0.6543], ["Al", 0.3818, 0.4556, 0.7819], ["O", 0.2649, 0.0369, 0.8003], ["O", 0.5288, 0.0294, 0.7865], ["Ti", 0.3684, 0.0669, 0.8645], ["N", 0.2223, 0.3906, 0.7579], ["O", 0.5353, 0.4978, 0.7629], ["N", 0.8374, 0.283, 0.7062], ["Ti", 0.923, 0.52, 0.8303], ["Ti", 0.8999, 0.8864, 0.7681], ["Ti", 0.1557, 0.1583, 0.6723], ["O", 0.6492, 0.8069, 0.656], ["O", 0.7021, 0.3311, 0.9582], ["Ti", 0.2904, 0.8105, 0.9387], ["O", 0.0899, 0.2583, 0.8588], ["Ti", 0.5, 0.3484, 0.6742], ["O", 0.9788, 0.325, 0.9152], ["O", 0.3098, 0.692, 0.9614], ["N", 0.848, 0.5067, 0.7574], ["Ti", 0.9897, 0.8149, 0.9461], ["O", 0.2526, 0.894, 0.8475], ["N", 0.892, 0.3567, 0.8556], ["O", 0.8761, 0.4694, 0.9187], ["O", 0.0274, 0.2039, 0.7033], ["O", 0.7468, 0.8524, 0.9094], ["N", 0.0338, 0.8445, 0.7499], ["Ti", 0.1676, 0.9136, 0.7224], ["O", 0.7578, 0.7704, 0.7147], ["Ti", 0.1252, 0.8044, 0.8831], ["N", 0.6672, 0.8359, 0.9597], ["Ti", 0.2949, 0.3307, 0.8399], ["O", 0.7833, 0.7116, 0.7797], ["Ti", 0.1105, 0.8812, 0.8202], ["O", 0.9683, 0.0727, 0.9022], ["N", 0.7626, 0.9502, 0.7596], ["Ti", 0.0367, 0.5151, 0.8917], ["O", 0.3605, 0.3109, 0.8044], ["O", 0.3271, 0.9451, 0.7469], ["N", 0.9798, 0.8128, 0.9059], ["O", 0.1117, 0.2446, 0.8089], ["O", 0.8095, 0.1128, 0.8195], ["Ti", 0.65, 0.5544, 0.8588], ["Ti", 0.9689, 0.2714, 0.8297], ["O", 0.2805, 0.3483, 0.9063], ["Ti", 0.5271, 0.8594, 0.6753], ["N", 0.3442, 0.669, 0.6562], ["Ti", 0.7048, 0.5148, 0.782], ["N", 0.3315, 0.9928, 0.9037], ["O", 0.1793, 0.4996, 0.6977], ["O", 0.8349, 0.6602, 0.9603], ["O", 0.0375, 0.7068, 0.8023], ["N", 0.6614, 0.1966, 0.9087], ["O", 0.6082, 0.4834, 0.7034], ["N", 0.7995, 0.2031, 0.7599], ["N", 0.1601, 0.6978, 0.9104], ["O", 0.666, 0.5838, 0.9072], ["Ti", 0.1701, 0.1477, 0.7863], ["O", 0.1895, 0.497, 0.8822], ["Ti", 0.6623, 0.1869, 0.681], ["Ti", 0.6987, 0.2566, 0.8707], ["Ti", 0.4197, 0.1024, 0.7743], ["O", 0.1569, 0.8301, 0.9624], ["O", 0.3631, 0.8072, 0.7013], ["N", 0.494, 0.4986, 0.6561]]}, "definitions": "The barrier for holes is the channel's valence edge less the insulator's, and that for electrons is the insulator's conduction edge less the channel's. By our own rule, the glass's valence edge passes over one filled level for every 20 anions, which in oxides usually puts it 0.2 to 0.7 eV under the highest, and with nitrogen can put it further. Its conduction edge passes over up to as many empty levels that are spread over fewer than ten atoms.", "run_times": ["r²SCAN and HSE06 on the channel's crystal (4 atoms): 11 s on 16 vCPUs (Intel Xeon).", "melt, quench and vibrations of the glass with PET-MAD, 6 runs (108 atoms): 963 to 1,600 s each on 4 vCPUs (AMD EPYC, Intel Xeon).", "r²SCAN relaxation of the glass in the DFT code, 6 runs (108 atoms): 218 to 569 s each on 16 vCPUs (Intel Xeon).", "levels of the glass in the DFT code, once with HSE06 and twice with dielectric-dependent PBE0, 6 runs (108 atoms): 482 to 728 s each on 16 vCPUs (Intel Xeon).", "melt and quench of the insulator on the channel with PET-MAD, 10 runs (292 atoms): 790 to 1,456 s each on 16 vCPUs (AMD EPYC, Intel Xeon).", "r²SCAN relaxation of the stack in the DFT code, 10 runs (382 atoms): 451 to 1,203 s each on 16 vCPUs (Intel Xeon)."]}